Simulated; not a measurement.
{"formula": "FePt9Zn2", "space_group": "P4/mmm", "property": "magnetocrystalline anisotropy and orbital moments", "method": {"name": "r²SCAN with spin–orbit coupling, in the projected form, by second variation, summed by tetrahedra", "program": "dft", "known_error": "On 20 ferromagnetic metals in our tests, given their measured structures and orders, it had the measured easy direction for 16 and the anisotropy constant within a factor of two for 10, but another order can reverse its sign. r²SCAN has no unique form for spins that can tilt. On 60 random magnets with small cells, in the DFT code but with smearing, older PAW data and coarser k-meshes, the spin–orbit part in its multicollinear form, which we trust less, differed from the projected form's by a median of 21%, and had the other sign for 6. In the projected form, second variation came within 10% of self-consistent runs for 56 of the 58 of those that had both."}, "notes": ["With so heavy an element, second variation can be a third off a self-consistent result.", "The anisotropy is for 0 K, and includes the dipolar energy. We haven't tested the orbital moments against measurements.", "An element's sites are numbered as they come in the structure.", "The remaining notes are on the crystal's structure and ground state.", "r²SCAN can give a metal moments that are too large, or that the real one lacks, and can choose the wrong order."], "caution": "The crystal's structure or ground state is in some doubt; see the notes after the results.", "values": {"anisotropy_constant_MJ_per_m3": 0.87, "anisotropy_energy_meV_per_magnetic_atom": 0.96, "easy_axis": "c", "direction_is_clear_of_the_k_point_error": true, "orbital_moments_μB": {"spins along c": {"Fe": 0.058, "Pt1": 0.067, "Pt3": 0.008, "Pt4": 0.037}, "spins along [110]": {"Fe": 0.055, "Pt1": 0.044, "Pt3": 0.01, "Pt4": 0.041}}}, "structure": {"cell": {"a": 3.895, "c": 11.642}, "sites": [["Fe", "1a", 0, 0, 0], ["Pt", "1c", 0.5, 0.5, 0], ["Pt", "2e", 0, 0.5, 0.5], ["Pt", "2h", 0.5, 0.5, 0.3325], ["Pt", "4i", 0, 0.5, 0.1642], ["Zn", "2g", 0, 0, 0.3343]], "relaxed_in": "r²SCAN", "starting_structure": "a calculated one from the Alexandria database"}, "ground_state": {"method": "r²SCAN", "program": "dft", "energy_above_hull_meV_per_atom": 0, "magnetic_order": "antiferromagnetic", "kind_of_order_is_decided_in_this_method": false}, "notes_on_the_results": {"notes": ["In the calculated order, spins are parallel out to 11.02 Å, and opposed in all of the Fe–Fe pairs at 11.64 Å and in none at 11.69 Å. The real crystal's pattern can be another.", "Spin–orbit coupling is added to the collinear state by second variation. In r²SCAN the spin moments within atomic spheres are Fe ±3.54, Pt1 ±0.29, Pt3 ±0.06, Pt4 ±0.22 μB.", "The easy axis is c. Spins at right angles to it, along [110], cost 0.96 meV per magnetic atom more, so K = 0.87 MJ/m³, to within about 0.12 from the k-points and how they are summed. Within the plane, [110] is easier than a by 0.13 meV per magnetic atom.", "In meV per magnetic atom, the energy along [110] less that along c is made of +0.89 from spin–orbit coupling in second variation with smearing, +0.17 from removing the smearing and −0.11 from the dipolar fields between the atoms (without a sample's shape). Half the change in each element's spin–orbit energy is Fe +0.03, Pt +0.58, Zn +0.00. That splits what two elements cause together equally between them, and would add up to the first part if second order were exact.", "Orbital moments are means over a site's atoms, projected on orthogonalised (Löwdin) atomic orbitals, in second variation, and positive where parallel to the atom's spin.", "The dipolar part is summed over the spin density of the run without spin–orbit coupling. It leaves out each atom's field on itself, taking an atom to be all the points that lie nearest to it.", "In its projected form, r²SCAN sees the spin density only along the direction that is being tested, so a tilt of the spins away from that direction has no exchange field.", "The finest k-mesh has 2,700 points. The directions' energies are summed on it by tetrahedra, which have no smearing but converge more slowly with the k-mesh. The density, the spin and orbital moments and the elements' shares have a Gaussian smearing of 0.1 eV. The PAW data and the cutoff, of 627 eV, are the defaults of the DFT code.", "The remaining notes are on the crystal's structure and ground state.", "The magnetic order is undecided, since the lowest states are too close to rank with confidence."]}, "run_times": {"this_property": ["r²SCAN single point (24 atoms, 100 k-points, spin-polarised): 1.9 min on 8 vCPUs (Intel Xeon).", "NumPy and SciPy, dipolar sum over the spin density: 20 s on 8 vCPUs (Intel Xeon).", "r²SCAN single point with force-theorem magnetic anisotropy, continued from the converged state, 3 runs (24 atoms, 100 k-points, spin-polarised): from 2.8 min to 20 min (2,700-point k-mesh for the non-self-consistent bands) on 8 vCPUs (Intel Xeon), summing to 37 min.", "Together these used 5.2 vCPU-hours."]}}